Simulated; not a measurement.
{"formula": "Hf3SiO8", "space_group": "I-42m", "property": "point defect", "of": {"defect": "Al on Si's site"}, "method": {"name": "DD-RSH-CAM supercell at one k-point, with the atoms held where r²SCAN left them after a search in PBEsol, and corrected for its size", "program": "VASP 6.6.1, with our DFT code for the band gap and the permittivities, and pydefect 0.10.1 for the correction", "known_error": "Four deep acceptors' levels were 0.4 to 1.2 eV deeper than measured."}, "notes": ["Charges from +3 to −1 were calculated, in a supercell of 96 atoms whose images lie 9.9 Å apart. There, at one mean-value k-point, away from Γ, VASP relaxed twelve defect structures with PBEsol, and then, with r²SCAN, the best at each charge that the defect held. A relaxation stops, often at its first step in the second functional, once it is predicted to gain under 4 meV more in the first or 8 meV in the second, and that gain is counted. One that runs out of steps may have up to 50 meV left. The size correction (after Kumagai and Oba) uses a static permittivity of 15 to 22 by axis.", "VASP then ran DD-RSH-CAM on three of the defect's structures and on the perfect cell, with the atoms held. Those are the states that were stable in r²SCAN or might become so, and the hybrid hasn't tested any other charge. The valence-band top is the perfect cell's highest level, moved by r²SCAN's step from its k-point to the true top, and the gap of 7.5 eV is DD-RSH-CAM's by our DFT code. These values leave out spin–orbit coupling, which hardly changes the ground state's gap. DD-RSH-CAM's share of exact exchange falls from 100% at short range to 23% at long range, which is the inverse of the crystal's electronic permittivity, and is half way between at 0.3 Å. Where a band edge is made of d levels whose shell isn't full, DD-RSH-CAM's gap can be far too wide: by 1 to 3 eV in the monoxides from MnO to NiO (Liu et al., 2020, J. Phys.: Condens. Matter 32, 015502). In our tests it is 0.7 eV too wide in TiO₂, whose shell is empty, and in LiCoO₂, whose cobalt has no moment, it is 6.5 eV where HSE06 gives 4.2.", "This Al has no valence electron left to give once the defect's charge is −1, so at +1 the further holes are on the host's atoms, some of which may have formed a new bond. Only the nearest neighbours are listed, so longer bonds may be left out.", "The remaining notes are on the crystal's structure and ground state.", "The gap in r²SCAN is typically 20 to 30% too narrow, by our tests."], "caution": "Some of these results are doubtful; see the notes after them.", "values": {"host_band_gap_eV": 7.52, "stable_charges": null, "transition_levels": [{"charges": "+1/-1", "above_valence_band_eV": null, "below_conduction_band_eV": null}]}, "structure": {"cell": {"a": 4.934, "c": 10.405}, "sites": [["Hf", "2a", 0, 0, 0], ["Hf", "4d", 0, 0.5, 0.25], ["Si", "2b", 0, 0, 0.5], ["O", "8i", 0.19, 0.19, 0.1614], ["O", "8i", 0.2026, 0.2026, 0.4162]], "relaxed_in": "r²SCAN", "starting_structure": "an ordered model of a disordered alloy, made by putting other elements into a structure from the Materials Project or the Crystallography Open Database and relaxing it with the learned potential PET-OMat"}, "ground_state": {"method": "r²SCAN", "program": "our DFT code", "energy_above_hull_meV_per_atom": 58, "magnetic_order": "none"}, "notes_on_the_results": {"notes": ["The study in r²SCAN has these doubts. A hole traps itself beside it by 0.75 eV, and in the perfect crystal by 0.67 eV, so the defect hardly binds it, and the energy and levels at a charge of 0 aren't counted. The hybrid ran only on its structures, so a level beside a charge of 0 isn't settled here either.", "As the Fermi level rises through the gap, the defect's charge seems to go from +1 to −1. (+1/−1) isn't settled, and came out 1.57 eV above the valence-band top and 5.94 eV below the conduction-band bottom. It takes more than one electron at once (negative U), and there the charge 0 lies 0.15 eV higher.", "Counting from the valence-band top, the study from r²SCAN's energies, in HSE06's gap of 6.3 eV, has (+1/0) unsettled at 0.69 eV; (0/−1) at 0.75 eV. That puts (0/−1) 5.57 eV below HSE06's conduction-band bottom. That study's energy at a charge of 0 isn't plain r²SCAN's, whose self-interaction tends to spread a carrier. The trapped hole's energy is taken from its orbital, as calculated in the same structure without that carrier. Not all of that study's levels are settled.", "At a charge of −1, it has 4 O at 1.79 Å, where Si had 4 O at 1.66 Å. At a charge of +1, it has 5 O at 1.73 to 2.03 Å, where Si had 4 O at 1.66 Å, and lies 0.4 Å off the site.", "At a charge of +1, DD-RSH-CAM leaves a force of 0.9 eV/Å, net of any in the perfect cell, on an atom, so that state might gain up to some tenths of an eV by relaxing. With self-interaction taken out, the study in r²SCAN traps a hole 0.75 eV from the valence-band top, at a charge of 0. Methods can differ by half an eV or more on such a carrier, even on one structure."]}, "run_times": {"this_property": ["Our DFT code, r²SCAN DFPT permittivity and Born charges with their ground state (12 atoms, 75 k-points, further k-points of its own for the field's response): 8 s on 4 vCPUs (AMD EPYC).", "Our DFT code, RPA@r²SCAN dielectric matrix at one q-point with its ground state (12 atoms, 9 k-points, 1,137 empty bands, 150 eV screening cutoff): 31 s on 16 vCPUs (AMD EPYC).", "Our DFT code, DD-RSH-CAM single point (12 atoms, 75 k-points): 32 s on 16 vCPUs (AMD EPYC).", "Our DFT code, DD-RSH-CAM's screened stand-in single point with band energies (12 atoms, 75 k-points, bands at 5 k-points): 54 s on 16 vCPUs (AMD EPYC).", "Our DFT code, HSE06 single point with band energies (12 atoms, 75 k-points, bands at 5 k-points): 48 s on 16 vCPUs (AMD EPYC).", "Our DFT code, r²SCAN single point with band energies (12 atoms, 147 k-points, bands at 4 k-points): 10 s on 4 vCPUs (AMD EPYC).", "Our DFT code, r²SCAN DFPT Γ-point phonons, permittivity and Born charges with their ground state (12 atoms, 75 k-points, further k-points of its own for the field's response): 17 s on 16 vCPUs (AMD EPYC).", "pydefect, finite-size charge corrections, 19 runs: 2 to 4 s each on 4 vCPUs, summing to 42 s.", "Its runs, timed or not, include those on the perfect crystal, and the semilocal search for the defect's structures."]}}